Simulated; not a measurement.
{"formula": "Nb3Fe", "space_group": "P2_1/m", "property": "orbital make-up of the electronic states", "method": {"name": "r²SCAN, with Löwdin's projections of the states", "program": "our DFT code", "known_error": "In our tests on 61 crystals, our DFT code and VASP agreed within 0.05 eV on a centre and 1 point on a share nine times in ten, but another choice of orbitals often changes a share by 10 to 60% of itself, and typically moves a centre by 0.1 eV, or by 0.3 for an early metal's d and 0.7 for a metal's p."}, "notes": ["Our DFT code projects the states on free atoms' orbitals, made orthogonal by Löwdin's method, and our own script averages over energy, so counts and shares are approximate.", "A shell's centre is the mean energy of the middle 80% of its filled states, over all its element's atoms, and its marks are the means around their 10% and 90% points. Its count includes its share of the bonds, so a formally empty shell has one too.", "Energies are from the Fermi level, and states are counted down to −12 eV, or −17 for Nb 4d. A shell may have gaps between its marks, so its centre is a mean and needn't be a level. Weight in a distant band can pull a mark far out, and the centre too.", "Densities of states are of both spins, and are converged to about 5%, except beside narrow peaks and in dips. Those at the Fermi level are averaged over about 0.1 eV, so beside a steep edge they take in its tail.", "The rest of the states lies in shells that aren't named, such as most elements' outer s, or in no orbital, as between the atoms. Most metals' empty p shells aren't projected on, so their neighbours' counts and shares take in part of that weight.", "The remaining notes are on the crystal's structure and ground state.", "r²SCAN puts the magnetic metals Cr, Fe and Co too low in energy beside many of their compounds, so one that has been made can seem unstable, most of all where that element is among its competing phases.", "r²SCAN can give a metal moments that are too large, or that the real one lacks, and can choose the wrong order."], "caution": "The crystal's structure or ground state is in some doubt; see the notes after the results.", "values": {"filled_shells": {"Nb 4d": {"electrons_per_atom": 4.2, "centre_eV": -2.23, "lower_mark_eV": -3.9, "upper_mark_eV": -0.6}, "Fe 3d": {"electrons_per_atom": 6.9, "centre_eV": -2.29, "lower_mark_eV": -3.7, "upper_mark_eV": -0.8}}, "states_at_the_fermi_level_per_eV_per_atom": 0.74, "mean_states_per_eV_per_atom_in_ranges_from_the_fermi_level": {"−1.5 to 0 eV": 1.08, "−0.3 to 0 eV": 0.78, "0 to 0.3 eV": 0.78, "0 to 1.5 eV": 1.08}, "shares_at_the_fermi_level_percent": {"Nb 4d": 63, "Fe 3d": 23, "the rest": 13}, "states_at_the_fermi_level_per_eV_per_atom_of_its_element": {"Nb 4d": 0.63, "Fe 3d": 0.69}}, "structure": {"cell": {"a": 3.045, "b": 8.611, "c": 5.176, "beta": 102.73}, "sites": [["Nb", "2e", 0.0814, 0.25, 0.1667], ["Nb", "4f", 0.3325, 0.0476, 0.7365], ["Fe", "2e", 0.7708, 0.25, 0.5662]], "relaxed_in": "r²SCAN", "starting_structure": "a calculated one from the Alexandria database"}, "ground_state": {"method": "r²SCAN", "program": "our DFT code", "energy_above_hull_meV_per_atom": 148, "magnetic_order": "ferromagnetic", "kind_of_order_is_decided_in_this_method": false}, "notes_on_the_results": {"notes": ["Within 1.5 eV of the Fermi level the density of states, per eV and atom and averaged over about 0.1 eV, is highest (1.41) at −1.25 eV. Within 1.5 eV of the Fermi level it is lowest (0.74) at the Fermi level.", "The remaining notes are on the crystal's structure and ground state.", "Another structure of this formula, one built by analogy with a form of Nb₃Os, in space group Pm-3n, lies 105 meV per atom below the crystal.", "The magnetic order is undecided, since the lowest states are too close to rank with confidence."]}, "run_times": {"this_property": ["Our DFT code, r²SCAN single point with density of states (8 atoms, 336 k-points, 2,288-point k-mesh for the density of states, spin-polarised): 2.6 min on 16 vCPUs (Intel Xeon)."]}}